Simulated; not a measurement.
{"series": "Selective deposition: pyrrole on each surface", "what_changes": "the surface", "about": "These values are gathered from the members' own records, and the series may have further members that aren't given here. A pair of members is compared in the methods that have both. The methods disagree on it if two put it in opposite orders, each by more than any stated margin, and it's otherwise too close to tell if one is within that margin. Signs are counted likewise. A percentage is null where the mean size is within the margin. Agreement between methods doesn't show that they're right.", "quantities": [{"quantity": "the whole molecule's adsorption energy, in eV", "methods_and_checks": ["Plane-wave PAW DFT on slabs in the DFT code. Learned potentials proposed the structures, r²SCAN+rVV10 converged them, and any other method is a single point on those. Energies have no zero-point terms. The fastest of the searched reactions is taken for each member, by transition-state theory at 250 °C and 10 Pa, so its sort can change along the series. No rate can exceed the gas's collisions with a site. A star marks what is bound to the surface, and an amorphous face is one small patch, whose sites may not be typical. A product can fall back until its by-product leaves, or until a further step uses it up, which is assumed to take a second. An H atom that splits off an arriving molecule on a metal is assumed not to return. This method's transition states missed our check against measurements: r²SCAN+rVV10 put 18 of 19, mostly of small molecules on silicon and metals, lower against the gas than experiments do, and was off by 0.38 eV on average (76% of their mean size, or 3.7 decades in a rate at 250 °C), and rev-vdW-DF2 by 0.30 eV (59%). A second check judged r²SCAN+rVV10's mean errors by pass marks that we fixed beforehand. Its measurements are mostly of small molecules, and its desorptions mostly of weakly bound ones, near 200 K. The 55 free-energy barriers to desorption from metals were 22% off, mostly too high, which passes, but is no better than guessing one value for all (rev-vdW-DF2 was 30% off, mostly too low, and misses). Without Au and Ag r²SCAN+rVV10's error is 32%, which would miss. The 31 on bare oxides and graphite were 18% off, which passes (rev-vdW-DF2 was 29% off, and misses). The 20 prefactors of desorption were 1.5 decades off, mostly too high, which only just passes, but is no better than guessing one value for all. The 16 free-energy barriers to a first reaction on metals were 26% off, mostly too low, which misses (rev-vdW-DF2 was 26% off, mostly too low, and misses). The 14 free-energy barriers to a layer's decomposition on metals were 51% off, mostly too high, which misses, and is no better than guessing one value for all (rev-vdW-DF2 was 50% off, and misses). The worst was four times too high, in a perfect layer that left its fragments no free site, and 3 more layers gave no value. The 10 chances that a precursor reacts at a collision were 4.2 decades off, too high in 8, which misses, and is no better than guessing one value for all (rev-vdW-DF2 was 4.0 decades off, too high in 8, and misses). About half of those references are our estimates from the dose that saturates a face, whereas the calculation is for its best site. The 12 chances that H₂ or CH₄ reacts at a collision with a metal were 1.6 decades off, too high in 12, which passes (rev-vdW-DF2 was 1.0 decades off, too high in 10, and passes). The 43 full layers' densities were 27% off, which misses. On metals the outcome was right for 42 of 43 molecules that react on heating, and 18 of 27 that leave whole, which misses. Another 5 of its slowest cases hadn't ended. No rate was checked for a precursor of Mo, Ru or Hf, on a native oxide, or for any precursor on a layer. These are calculated steps on ideal slabs, and no forecast of whether or where a film grows, even where the methods agree. A rule that we built on such steps called 22 of 50 published cases of selective deposition rightly (44%), where always saying “no selectivity” gets 25."], "members": [{"member": "amorphous SiO₂ with 4.1 OH per nm²", "r²SCAN+rVV10": -0.9, "rev-vdW-DF2": -0.86, "optB88-vdW": -1.03, "HSE06-D3(BJ)": -0.96, "ωB97M-V": -0.9}, {"member": "amorphous Si₃N₄ with 4.3 NH₂ and 4.3 NH per nm²", "r²SCAN+rVV10": -0.79, "rev-vdW-DF2": -0.72, "optB88-vdW": -0.82, "HSE06-D3(BJ)": -0.86, "ωB97M-V": -0.8}, {"member": "bare Cu(111)", "r²SCAN+rVV10": -0.9, "rev-vdW-DF2": -0.64, "optB88-vdW": -0.7}, {"member": "bare Mo(110)", "r²SCAN+rVV10": -2.5, "rev-vdW-DF2": -2.25, "optB88-vdW": -2.12}, {"member": "bare TiN(100)", "r²SCAN+rVV10": -0.8, "rev-vdW-DF2": -0.67, "optB88-vdW": -0.77}, {"member": "bare W(110)", "r²SCAN+rVV10": -2.74, "rev-vdW-DF2": -2.37, "optB88-vdW": -2.19}, {"member": "methylated amorphous SiO₂ (a model of SiOCH), with 2.8 Si–CH₃ and 1.4 OH per nm²", "r²SCAN+rVV10": -0.69, "rev-vdW-DF2": -0.64, "optB88-vdW": -0.81, "HSE06-D3(BJ)": -0.75, "ωB97M-V": -0.71}]}, {"quantity": "the energy of the fastest reaction's top, from the reactants, in eV", "methods_and_checks": ["Plane-wave PAW DFT on slabs in the DFT code. Learned potentials proposed the structures, r²SCAN+rVV10 converged them, and any other method is a single point on those. Energies have no zero-point terms. The fastest of the searched reactions is taken for each member, by transition-state theory at 250 °C and 10 Pa, so its sort can change along the series. No rate can exceed the gas's collisions with a site. A star marks what is bound to the surface, and an amorphous face is one small patch, whose sites may not be typical. A product can fall back until its by-product leaves, or until a further step uses it up, which is assumed to take a second. An H atom that splits off an arriving molecule on a metal is assumed not to return. This method's transition states missed our check against measurements: r²SCAN+rVV10 put 18 of 19, mostly of small molecules on silicon and metals, lower against the gas than experiments do, and was off by 0.38 eV on average (76% of their mean size, or 3.7 decades in a rate at 250 °C), and rev-vdW-DF2 by 0.30 eV (59%). A second check judged r²SCAN+rVV10's mean errors by pass marks that we fixed beforehand. Its measurements are mostly of small molecules, and its desorptions mostly of weakly bound ones, near 200 K. The 55 free-energy barriers to desorption from metals were 22% off, mostly too high, which passes, but is no better than guessing one value for all (rev-vdW-DF2 was 30% off, mostly too low, and misses). Without Au and Ag r²SCAN+rVV10's error is 32%, which would miss. The 31 on bare oxides and graphite were 18% off, which passes (rev-vdW-DF2 was 29% off, and misses). The 20 prefactors of desorption were 1.5 decades off, mostly too high, which only just passes, but is no better than guessing one value for all. The 16 free-energy barriers to a first reaction on metals were 26% off, mostly too low, which misses (rev-vdW-DF2 was 26% off, mostly too low, and misses). The 14 free-energy barriers to a layer's decomposition on metals were 51% off, mostly too high, which misses, and is no better than guessing one value for all (rev-vdW-DF2 was 50% off, and misses). The worst was four times too high, in a perfect layer that left its fragments no free site, and 3 more layers gave no value. The 10 chances that a precursor reacts at a collision were 4.2 decades off, too high in 8, which misses, and is no better than guessing one value for all (rev-vdW-DF2 was 4.0 decades off, too high in 8, and misses). About half of those references are our estimates from the dose that saturates a face, whereas the calculation is for its best site. The 12 chances that H₂ or CH₄ reacts at a collision with a metal were 1.6 decades off, too high in 12, which passes (rev-vdW-DF2 was 1.0 decades off, too high in 10, and passes). The 43 full layers' densities were 27% off, which misses. On metals the outcome was right for 42 of 43 molecules that react on heating, and 18 of 27 that leave whole, which misses. Another 5 of its slowest cases hadn't ended. No rate was checked for a precursor of Mo, Ru or Hf, on a native oxide, or for any precursor on a layer. These are calculated steps on ideal slabs, and no forecast of whether or where a film grows, even where the methods agree. A rule that we built on such steps called 22 of 50 published cases of selective deposition rightly (44%), where always saying “no selectivity” gets 25."], "members": [{"member": "amorphous SiO₂ with 4.1 OH per nm²", "note": "OH* + pyrrole → NC₄H₄* + H₂O. Its top is the highest structure on the lowest way through all that DFT's search calculated, and may be no true saddle.", "r²SCAN+rVV10": 0.81, "rev-vdW-DF2": 0.81, "optB88-vdW": 0.69, "HSE06-D3(BJ)": 0.82, "ωB97M-V": 0.9}, {"member": "amorphous Si₃N₄ with 4.3 NH₂ and 4.3 NH per nm²", "note": "pyrrole → NC₄H₄* + H*, by N–H scission, opening one of the face's Si–N bonds. Its top is the highest structure on the lowest way through all that DFT's search calculated, and may be no true saddle. Its top has no imaginary vibration among the atoms that were moved, so it's very flat, or needs more of the face to move. Where a top has no imaginary vibration, its softest one is taken as the reaction's.", "r²SCAN+rVV10": 0.35, "rev-vdW-DF2": 0.42, "optB88-vdW": 0.34, "HSE06-D3(BJ)": 0.3, "ωB97M-V": 0.31}, {"member": "bare Cu(111)", "note": "pyrrole → NC₄H₄* + H*, by N–H scission.", "r²SCAN+rVV10": 0.24, "rev-vdW-DF2": 0.59, "optB88-vdW": 0.64}, {"member": "bare Mo(110)", "note": "pyrrole → C₄H₄N* + H*, by C–H scission.", "r²SCAN+rVV10": -1.63, "rev-vdW-DF2": -1.42, "optB88-vdW": -1.23}, {"member": "bare TiN(100)", "note": "pyrrole → C₄H₄N* + H*, by C–H scission, on the face's metal atoms. Another reaction is quicker, but mostly turns back (pyrrole → NC₄H₄* + H*, by N–H scission, with the H going to the face's N).", "rev-vdW-DF2": 1.07, "optB88-vdW": 0.95}, {"member": "bare W(110)", "note": "pyrrole → C₄H₄N* + H*, by C–H scission.", "r²SCAN+rVV10": -1.87, "rev-vdW-DF2": -1.5, "optB88-vdW": -1.26}, {"member": "methylated amorphous SiO₂ (a model of SiOCH), with 2.8 Si–CH₃ and 1.4 OH per nm²", "note": "OH* + pyrrole → NC₄H₄* + H₂O.", "r²SCAN+rVV10": 1.31, "rev-vdW-DF2": 1.31, "optB88-vdW": 1.24, "HSE06-D3(BJ)": 1.33, "ωB97M-V": 1.38}]}, {"quantity": "the fastest reaction's barrier from the bound molecule, in eV", "methods_and_checks": ["Plane-wave PAW DFT on slabs in the DFT code. Learned potentials proposed the structures, r²SCAN+rVV10 converged them, and any other method is a single point on those. Energies have no zero-point terms. The fastest of the searched reactions is taken for each member, by transition-state theory at 250 °C and 10 Pa, so its sort can change along the series. No rate can exceed the gas's collisions with a site. A star marks what is bound to the surface, and an amorphous face is one small patch, whose sites may not be typical. A product can fall back until its by-product leaves, or until a further step uses it up, which is assumed to take a second. An H atom that splits off an arriving molecule on a metal is assumed not to return. This method's transition states missed our check against measurements: r²SCAN+rVV10 put 18 of 19, mostly of small molecules on silicon and metals, lower against the gas than experiments do, and was off by 0.38 eV on average (76% of their mean size, or 3.7 decades in a rate at 250 °C), and rev-vdW-DF2 by 0.30 eV (59%). A second check judged r²SCAN+rVV10's mean errors by pass marks that we fixed beforehand. Its measurements are mostly of small molecules, and its desorptions mostly of weakly bound ones, near 200 K. The 55 free-energy barriers to desorption from metals were 22% off, mostly too high, which passes, but is no better than guessing one value for all (rev-vdW-DF2 was 30% off, mostly too low, and misses). Without Au and Ag r²SCAN+rVV10's error is 32%, which would miss. The 31 on bare oxides and graphite were 18% off, which passes (rev-vdW-DF2 was 29% off, and misses). The 20 prefactors of desorption were 1.5 decades off, mostly too high, which only just passes, but is no better than guessing one value for all. The 16 free-energy barriers to a first reaction on metals were 26% off, mostly too low, which misses (rev-vdW-DF2 was 26% off, mostly too low, and misses). The 14 free-energy barriers to a layer's decomposition on metals were 51% off, mostly too high, which misses, and is no better than guessing one value for all (rev-vdW-DF2 was 50% off, and misses). The worst was four times too high, in a perfect layer that left its fragments no free site, and 3 more layers gave no value. The 10 chances that a precursor reacts at a collision were 4.2 decades off, too high in 8, which misses, and is no better than guessing one value for all (rev-vdW-DF2 was 4.0 decades off, too high in 8, and misses). About half of those references are our estimates from the dose that saturates a face, whereas the calculation is for its best site. The 12 chances that H₂ or CH₄ reacts at a collision with a metal were 1.6 decades off, too high in 12, which passes (rev-vdW-DF2 was 1.0 decades off, too high in 10, and passes). The 43 full layers' densities were 27% off, which misses. On metals the outcome was right for 42 of 43 molecules that react on heating, and 18 of 27 that leave whole, which misses. Another 5 of its slowest cases hadn't ended. No rate was checked for a precursor of Mo, Ru or Hf, on a native oxide, or for any precursor on a layer. These are calculated steps on ideal slabs, and no forecast of whether or where a film grows, even where the methods agree. A rule that we built on such steps called 22 of 50 published cases of selective deposition rightly (44%), where always saying “no selectivity” gets 25."], "members": [{"member": "amorphous SiO₂ with 4.1 OH per nm²", "note": "OH* + pyrrole → NC₄H₄* + H₂O. Its top is the highest structure on the lowest way through all that DFT's search calculated, and may be no true saddle.", "r²SCAN+rVV10": 1.71, "rev-vdW-DF2": 1.68, "optB88-vdW": 1.73, "HSE06-D3(BJ)": 1.79, "ωB97M-V": 1.8}, {"member": "amorphous Si₃N₄ with 4.3 NH₂ and 4.3 NH per nm²", "note": "pyrrole → NC₄H₄* + H*, by N–H scission, opening one of the face's Si–N bonds. Its top is the highest structure on the lowest way through all that DFT's search calculated, and may be no true saddle. Its top has no imaginary vibration among the atoms that were moved, so it's very flat, or needs more of the face to move. Where a top has no imaginary vibration, its softest one is taken as the reaction's.", "r²SCAN+rVV10": 1.15, "rev-vdW-DF2": 1.14, "optB88-vdW": 1.16, "HSE06-D3(BJ)": 1.16, "ωB97M-V": 1.11}, {"member": "bare Cu(111)", "note": "pyrrole → NC₄H₄* + H*, by N–H scission.", "r²SCAN+rVV10": 1.14, "rev-vdW-DF2": 1.24, "optB88-vdW": 1.34}, {"member": "bare Mo(110)", "note": "pyrrole → C₄H₄N* + H*, by C–H scission.", "r²SCAN+rVV10": 0.87, "rev-vdW-DF2": 0.84, "optB88-vdW": 0.89}, {"member": "bare TiN(100)", "note": "pyrrole → C₄H₄N* + H*, by C–H scission, on the face's metal atoms. Another reaction is quicker, but mostly turns back (pyrrole → NC₄H₄* + H*, by N–H scission, with the H going to the face's N).", "rev-vdW-DF2": 1.74, "optB88-vdW": 1.72}, {"member": "bare W(110)", "note": "pyrrole → C₄H₄N* + H*, by C–H scission.", "r²SCAN+rVV10": 0.87, "rev-vdW-DF2": 0.87, "optB88-vdW": 0.93}, {"member": "methylated amorphous SiO₂ (a model of SiOCH), with 2.8 Si–CH₃ and 1.4 OH per nm²", "note": "OH* + pyrrole → NC₄H₄* + H₂O.", "rev-vdW-DF2": 1.95, "optB88-vdW": 2.05, "HSE06-D3(BJ)": 2.08, "ωB97M-V": 2.09}]}, {"quantity": "the fastest reaction's effective free-energy barrier G at 250 °C and 10 Pa, in eV, such that its rate for a site is (kT/h) exp(−G/kT)", "methods_and_checks": ["Plane-wave PAW DFT on slabs in the DFT code. Learned potentials proposed the structures, r²SCAN+rVV10 converged them, and any other method is a single point on those. Energies have no zero-point terms. The fastest of the searched reactions is taken for each member, by transition-state theory at 250 °C and 10 Pa, so its sort can change along the series. No rate can exceed the gas's collisions with a site. A star marks what is bound to the surface, and an amorphous face is one small patch, whose sites may not be typical. A product can fall back until its by-product leaves, or until a further step uses it up, which is assumed to take a second. An H atom that splits off an arriving molecule on a metal is assumed not to return. This method's transition states missed our check against measurements: r²SCAN+rVV10 put 18 of 19, mostly of small molecules on silicon and metals, lower against the gas than experiments do, and was off by 0.38 eV on average (76% of their mean size, or 3.7 decades in a rate at 250 °C), and rev-vdW-DF2 by 0.30 eV (59%). A second check judged r²SCAN+rVV10's mean errors by pass marks that we fixed beforehand. Its measurements are mostly of small molecules, and its desorptions mostly of weakly bound ones, near 200 K. The 55 free-energy barriers to desorption from metals were 22% off, mostly too high, which passes, but is no better than guessing one value for all (rev-vdW-DF2 was 30% off, mostly too low, and misses). Without Au and Ag r²SCAN+rVV10's error is 32%, which would miss. The 31 on bare oxides and graphite were 18% off, which passes (rev-vdW-DF2 was 29% off, and misses). The 20 prefactors of desorption were 1.5 decades off, mostly too high, which only just passes, but is no better than guessing one value for all. The 16 free-energy barriers to a first reaction on metals were 26% off, mostly too low, which misses (rev-vdW-DF2 was 26% off, mostly too low, and misses). The 14 free-energy barriers to a layer's decomposition on metals were 51% off, mostly too high, which misses, and is no better than guessing one value for all (rev-vdW-DF2 was 50% off, and misses). The worst was four times too high, in a perfect layer that left its fragments no free site, and 3 more layers gave no value. The 10 chances that a precursor reacts at a collision were 4.2 decades off, too high in 8, which misses, and is no better than guessing one value for all (rev-vdW-DF2 was 4.0 decades off, too high in 8, and misses). About half of those references are our estimates from the dose that saturates a face, whereas the calculation is for its best site. The 12 chances that H₂ or CH₄ reacts at a collision with a metal were 1.6 decades off, too high in 12, which passes (rev-vdW-DF2 was 1.0 decades off, too high in 10, and passes). The 43 full layers' densities were 27% off, which misses. On metals the outcome was right for 42 of 43 molecules that react on heating, and 18 of 27 that leave whole, which misses. Another 5 of its slowest cases hadn't ended. No rate was checked for a precursor of Mo, Ru or Hf, on a native oxide, or for any precursor on a layer. These are calculated steps on ideal slabs, and no forecast of whether or where a film grows, even where the methods agree. A rule that we built on such steps called 22 of 50 published cases of selective deposition rightly (44%), where always saying “no selectivity” gets 25."], "members": [{"member": "amorphous SiO₂ with 4.1 OH per nm²", "note": "OH* + pyrrole → NC₄H₄* + H₂O. Its top is the highest structure on the lowest way through all that DFT's search calculated, and may be no true saddle. In r²SCAN+rVV10 that rate is 10^-7.9 s⁻¹.", "r²SCAN+rVV10": 2.17, "rev-vdW-DF2": 2.17, "optB88-vdW": 2.06, "HSE06-D3(BJ)": 2.18, "ωB97M-V": 2.26}, {"member": "amorphous Si₃N₄ with 4.3 NH₂ and 4.3 NH per nm²", "note": "pyrrole → NC₄H₄* + H*, by N–H scission, opening one of the face's Si–N bonds. Its top is the highest structure on the lowest way through all that DFT's search calculated, and may be no true saddle. Its top has no imaginary vibration among the atoms that were moved, so it's very flat, or needs more of the face to move. Where a top has no imaginary vibration, its softest one is taken as the reaction's. No value is given, since a reaction is crossed far faster than any lasts, so that the rate would rest on what happens next."}, {"member": "bare Cu(111)", "note": "pyrrole → NC₄H₄* + H*, by N–H scission. In r²SCAN+rVV10 that rate is 10^-0.1 s⁻¹. By r²SCAN+rVV10 at 250 °C its H could return within a second, so its rate holds only if that H is carried off.", "r²SCAN+rVV10": 1.36, "rev-vdW-DF2": 1.71, "optB88-vdW": 1.75}, {"member": "bare Mo(110)", "note": "pyrrole → C₄H₄N* + H*, by C–H scission. In r²SCAN+rVV10 that rate is 10^4.4 s⁻¹. By r²SCAN+rVV10 at 250 °C its H could return within a second, so its rate holds only if that H is carried off. Even unreacted, the molecule stays bound for over a second.", "r²SCAN+rVV10": 0.89, "rev-vdW-DF2": 0.89, "optB88-vdW": 0.89}, {"member": "bare TiN(100)", "note": "pyrrole → C₄H₄N* + H*, by C–H scission, on the face's metal atoms. Another reaction is quicker, but mostly turns back (pyrrole → NC₄H₄* + H*, by N–H scission, with the H going to the face's N). No value is given, since a reaction is crossed far faster than any lasts, so that the rate would rest on what happens next."}, {"member": "bare W(110)", "note": "pyrrole → C₄H₄N* + H*, by C–H scission. In r²SCAN+rVV10 that rate is 10^4.4 s⁻¹. Even unreacted, the molecule stays bound for over a second.", "r²SCAN+rVV10": 0.89, "rev-vdW-DF2": 0.89, "optB88-vdW": 0.89}, {"member": "methylated amorphous SiO₂ (a model of SiOCH), with 2.8 Si–CH₃ and 1.4 OH per nm²", "note": "OH* + pyrrole → NC₄H₄* + H₂O. In r²SCAN+rVV10 that rate is 10^-12.6 s⁻¹.", "r²SCAN+rVV10": 2.66, "rev-vdW-DF2": 2.65, "optB88-vdW": 2.58, "HSE06-D3(BJ)": 2.67, "ωB97M-V": 2.72}]}]}